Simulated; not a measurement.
{"fragment": "RhO(chd)", "formula": "RhC6H8O", "abbreviations": {"chd": "1,3-cyclohexadiene, C6H8"}, "face": "Rh(100)", "about": "Part of a network of reactions for the thermal atomic layer deposition of Rh on itself. The slab was cut from the crystal at rev-vdW-DF2's lattice (a = 3.811 Å), and is 7.6 Å thick, with its lowest 60% of atoms held. In rev-vdW-DF2 its surface energy is 14% above that of the lowest face that was tried, (111). In rev-vdW-DF2's tests of this slab with Cl, CO and an adatom, a finer k-mesh than the energies' moved an energy of adsorption by up to 0.01 eV (0.6%), a wider cell (where the site was the same) by 0.007 eV (0.4%), and more held layers by 0.02 eV (1.1%), where the percentages are of those energies' mean size.", "method": "Plane-wave PAW DFT. rev-vdW-DF2 made the structures and vibrations, from starts that learned potentials proposed, and r²SCAN+rVV10, optB88-vdW and RPBE are single points on those structures. optB88-vdW is close kin to rev-vdW-DF2, so their agreement shows little, and RPBE has no dispersion, so it binds large fragments too weakly. A star marks what is adsorbed. Each fragment is alone in its cell on a clean face, where a film that grows is crowded and rough. Energies are electronic, with no zero-point energy unless they say so. The slab is Rh80, with its lowest 48 atoms held, in a cell of 1.16 nm² by 27.5 Å, with a dipole correction. Its k-mesh is 2×2 shifted for structures and 3×3 for energies, which are extrapolated from a Gaussian smearing of 0.2 eV. Each energy had a search for lower electronic states. rev-vdW-DF2's also tested for a magnet, and the other methods have spin only where it found one. Free molecules and solids were relaxed in rev-vdW-DF2 too, in cells and meshes of their own, and each method has one cutoff for them and the slab. Atoms count as bonded within 1.22 times the sum of their covalent radii plus 0.1 Å, and hollows of different stacking aren't told apart. Wavenumbers are with the slab held still, so by the reduced mass the stretch of a bond to one of its atoms is too low, by up to about half where that atom is much the lighter.", "search": "The learned potential PET-MAD relaxed 112 starts, which were made by docking it at random sites. It then tried 96 changes to the lowest. Another learned potential relaxed 144 more starts. DFT relaxed 6 of the proposed structures. Its state came from none of those searches' starts, but from a second search or a saddle's descent.", "known_errors": ["Against 9 binding energies of H, O and small molecules on Ru, Rh and Ir, derived from measurements, the mean absolute error was 0.33 eV (29% of the mean size) in rev-vdW-DF2, 0.49 (43%) in r²SCAN+rVV10, 0.33 (29%) in optB88-vdW and 0.29 (25%) in RPBE. In rev-vdW-DF2, all of them were too strong. RPBE's error is mostly that of NH₃ and two alkanes, which it binds too weakly or not at all. In rev-vdW-DF2, 7 differences between them of over 0.2 eV (0.61 on average) were 25% off, and 100% had the right sign. So rev-vdW-DF2 missed our pass mark (0.2 eV and 25%, with differences under 50% off and 85% right in sign). Trends between faces are barely tested. No measured case had a halogen, a precursor or a large ligand, or was on Mo or a compound.", "In all 26 whole reactions that were checked against tabulated enthalpies (of metal halides, carbonyls and RuO₄), all four methods put the way from the gaseous precursor to the film too far uphill, by a mean 1.6 to 1.9 eV a molecule (47% to 57% of the mean size). Their spread doesn't show this error, and how it's shared among the steps is unknown.", "A random 75 early fragments were searched again, about three times as hard and from another seed. In rev-vdW-DF2 that found a state over 0.1 eV lower (3% of a mean formation energy) in 6 of them, by at most 0.8 eV. The larger ones among them had had about 50 to 65 starts on PET-MAD, where later ones have 112."], "first_starts_that_became_something_else_on_PET-MAD": {"Rh(chd)* + O*": 1, "RhO(cyclo[CCHCH2CH2CHCH])* + H*": 1, "RhO([CH]1[CH2][CH2][CH]2[CH][CH]12)*": 1}, "formation_energy_eV": {"reaction": "Rh(solid) + 6 CH4(g) + H2O(g) → RhO(chd)* + 9 H2(g)", "rev-vdW-DF2": 5.12, "r²SCAN+rVV10": 5.5, "optB88-vdW": 5.04, "RPBE": 7.7, "range": "2.66 eV, 46% of their mean size (0.46 eV without RPBE)", "signs": "agree"}, "in_rev-vdW-DF2": {"bonded": "Rh to 4 Rh; C to 1 Rh (×2); O to 2 Rh", "bonds_to_the_slab_Å": {"Rh1–Rh(s)": [2.58, 2.59, 2.69, 2.71], "C2–Rh(s)": [2.2], "C14–Rh(s)": [2.12], "O16–Rh(s)": [1.98, 2.02]}, "own_bonds_Å": {"Rh1–C4": 2.13, "C2–C4": 1.46, "Rh1–C6": 2.17, "C4–C6": 1.42, "C6–C8": 1.51, "C8–C11": 1.53, "C2–C14": 1.48, "C11–C14": 1.52, "Rh1–O16": 1.96}, "bader_charge_e": -0.6, "bader_charges_e": {"Rh1": 0.34, "C2": -0.09, "C4": -0.09, "C6": -0.1, "C8": 0.04, "C11": 0.05, "C14": -0.09, "O16": -0.79}, "work_function_eV": {"clean": 5.37, "with_it": 4.48}, "d_band_centre_of_the_bonded_atoms_when_clean_eV": -1.69, "largest_move_of_a_slab_atom_Å": 0.23, "wavenumbers_cm-1": "64 82 94 129 136 156 201 256 322 329 357 393 434 478 502 514 545 689 753 776 825 858 877 886 906 966 998 1041 1083 1102 1137 1181 1236 1274 1301 1321 1344 1362 1404 1417 2609 2863 2874 2894 2956 2975 3006 3027", "poses_and_their_eV_above_it_on_the_structures_mesh": [["Rh to 4 Rh; C to 1 Rh (×2); O to 2 Rh", 0.0], ["Rh to 4 Rh; O to 2 Rh", 0.29], ["Rh to 4 Rh; C to 1 Rh; O to 1 Rh", 0.44]], "structure_Å": "Rh1 0.00 0.00 1.84; C2 2.11 -2.14 2.12; H3 3.20 -1.92 2.13; C4 1.31 -1.25 2.97; H5 1.85 -0.47 3.52; C6 -0.02 -1.59 3.32; H7 -0.47 -1.08 4.18; C8 -0.53 -2.98 3.03; H9 -1.06 -3.03 2.04; H10 -1.29 -3.27 3.78; C11 0.62 -3.99 3.01; H12 0.26 -4.99 2.75; H13 1.04 -4.06 4.04; C14 1.77 -3.57 2.10; H15 2.66 -4.22 2.22; O16 -0.02 1.93 1.48; Rh(s) -1.38 1.52 0.10; Rh(s) -1.34 -1.25 0.03; Rh(s) 1.44 1.53 0.13; Rh(s) 1.49 -1.32 0.18; Rh(s) 1.42 -3.93 0.04"}, "run_times": ["a search for a fragment's poses with the learned potential PET-MAD (96 atoms): 1,007 s on 16 vCPUs (Intel Xeon).", "relaxations with a learned potential, and not DFT (96 atoms): 16 s on one shared H100.", "rev-vdW-DF2 relaxation of a slab, 7 runs (80 to 96 atoms): 67 to 814 s each on 16 vCPUs (AMD EPYC, Intel Xeon).", "rev-vdW-DF2 single point on a slab, with a search for lower electronic states, 3 runs (80 to 96 atoms): 27 to 740 s each on 16 vCPUs (AMD EPYC).", "r²SCAN+rVV10 single point on a slab, with a search for lower electronic states, 2 runs (80 to 96 atoms): 194 to 244 s each on 16 vCPUs (AMD EPYC).", "optB88-vdW single point on a slab, with a search for lower electronic states, 2 runs (80 to 96 atoms): 53 to 257 s each on 16 vCPUs (AMD EPYC, Intel Xeon).", "RPBE single point on a slab, with a search for lower electronic states, 2 runs (80 to 96 atoms): 59 to 69 s each on 16 vCPUs (AMD EPYC).", "rev-vdW-DF2 force constants of an adsorbate by finite differences in the DFT code, 3 runs (96 atoms): 941 to 1,407 s each on 16 vCPUs (AMD EPYC, Intel Xeon)."]}